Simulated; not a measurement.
{"formula": "Ra2NpS6", "space_group": "P4_2/nmc", "property": "band gap", "method": {"name": "HSE06, without phonons or spin–orbit coupling", "program": "dft", "known_error": "We have no test on such magnets, and in our tests on four magnetic dioxides of actinides HSE06 missed the measured gap by 0.3 eV on average."}, "notes": ["The least direct gap is taken within one spin.", "HSE06's band edges were sought on its k-mesh, at points where the ground state's bands lie at or near their edges, and where its own levels pointed to a narrower gap. So a place that symmetry doesn't fix is usually taken from those bands, and is only rough.", "Spin–orbit coupling, which is left out, splits a partly filled f shell, and may change this gap markedly.", "Coordinates of k are in the reciprocal axes of the conventional cell.", "The remaining notes are on the crystal's structure and ground state.", "Nearly all the compounds of Ra from which the hull is built are copies of like elements' compounds, so a missing competing phase is likelier than usual.", "A partly filled 5f shell has several states in r²SCAN, and a calculation can end in one that is up to 0.1 eV per atom above the lowest, with another gap and another ranking of the magnetic orders.", "The ground state's moments on neptunium are the spins alone, without the orbital moments that spin–orbit coupling brings. The real moments on neptunium, and their order, may be quite different, or they may vanish.", "r²SCAN puts the filled 5f levels of neptunium too high and the empty ones too low, so the real gap may be much wider than r²SCAN's.", "r²SCAN+rVV10 can choose the wrong magnetic order, or give one to a crystal that really has none."], "caution": "The crystal's structure or ground state is in some doubt; see the notes after the results.", "structure": {"origin_choice": 2, "cell": {"a": 5.516, "c": 15.966}, "sites": [["Ra", "4c", 0.75, 0.25, 0.1163], ["Np", "2a", 0.75, 0.25, 0.75], ["S", "4d", 0.25, 0.25, 0.2298], ["S", "8g", 0.25, 0.5623, 0.4139]], "relaxed_in": "r²SCAN+rVV10", "starting_structure": "a guess, made by putting other elements into another crystal's structure, with its cell estimated from like compounds, by learned potentials and a fit to DFT's volumes"}, "values": {"band_gap_eV": 2.06, "gap_type": "indirect", "valence_top_at": "near k = (0.43, 0.01, 0)", "conduction_bottom_at": "M", "least_direct_gap_eV": 2.21, "least_direct_gap_at": "near k = (0.39, 0.01, 0)", "band_gap_with_spin_orbit_eV": null}, "ground_state": {"method": "r²SCAN+rVV10", "program": "dft", "energy_above_hull_meV_per_atom": 4, "band_gap_eV": 0.85, "band_gap_with_spin_orbit_eV": 0.78, "magnetic_order": "ferromagnetic", "kind_of_order_is_decided_in_this_method": false}, "notes_on_the_results": {"notes": ["Both edges belong to the majority spin.", "HSE06 with spin–orbit coupling isn't set up here for magnets. The change that the coupling makes in r²SCAN+rVV10 would leave a gap of 1.99 eV, but what it does to this partly filled shell there needn't hold in HSE06.", "The remaining notes are on the crystal's structure and ground state.", "The magnetic order is undecided, since the lowest states are too close to rank with confidence."]}, "run_times": {"this_property": ["HSE06 single point with band energies, 2 runs (18 atoms, 16 k-points, bands at 2 k-points, spin-polarised): 5.6 to 8.0 min each on 32 vCPUs (Intel Xeon).", "PBEsol+U single point, 3 runs (18 atoms, 9 k-points, spin-polarised): 48 s to 1.9 min each on 4 vCPUs (Intel Xeon), summing to 4.0 min.", "PBEsol+U search for the lowest filling of the orbitals (18 atoms, 9 k-points, spin-polarised, light settings): 23 min on 4 vCPUs (Intel Xeon).", "Together these used 9.0 vCPU-hours."]}}